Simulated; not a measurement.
{"formula": "WMo8", "space_group": "I4/mmm", "property": "orbital make-up of the electronic states", "method": {"name": "r²SCAN, with Löwdin's projections of the states", "program": "our DFT code", "known_error": "In our tests on 61 crystals, our DFT code and VASP agreed within 0.05 eV on a centre and 1 point on a share nine times in ten, but another choice of orbitals often changes a share by 10 to 60% of itself, and typically moves a centre by 0.1 eV, or by 0.3 for an early metal's d and 0.7 for a metal's p."}, "notes": ["Our DFT code projects the states on free atoms' orbitals, made orthogonal by Löwdin's method, and our own script averages over energy, so counts and shares are approximate.", "A shell's centre is the mean energy of the middle 80% of its filled states, over all its element's atoms, and its marks are the means around their 10% and 90% points. Its count includes its share of the bonds, so a formally empty shell has one too.", "Energies are from the Fermi level, and states are counted down to −17 eV. A shell may have gaps between its marks, so its centre is a mean and needn't be a level. Weight in a distant band can pull a mark far out, and the centre too.", "Densities of states are of both spins, and are converged to about 5%, except beside narrow peaks and in dips. Those at the Fermi level are averaged over about 0.1 eV, so beside a steep edge they take in its tail.", "The rest of the states lies in shells that aren't named, such as most elements' outer s, or in no orbital, as between the atoms. Most metals' empty p shells aren't projected on, so their neighbours' counts and shares take in part of that weight.", "These states are calculated without spin–orbit coupling, which would split W 5d."], "values": {"filled_shells": {"W 5d": {"electrons_per_atom": 4.8, "centre_eV": -3.11, "lower_mark_eV": -5.0, "upper_mark_eV": -1.2}, "Mo 4d": {"electrons_per_atom": 5.1, "centre_eV": -3.0, "lower_mark_eV": -4.8, "upper_mark_eV": -1.1}}, "states_at_the_fermi_level_per_eV_per_atom": 0.56, "mean_states_per_eV_per_atom_in_ranges_from_the_fermi_level": {"−1.5 to 0 eV": 0.55, "−0.3 to 0 eV": 0.49, "0 to 0.3 eV": 0.61, "0 to 1.5 eV": 0.93}, "shares_at_the_fermi_level_percent": {"Mo 4d": 80, "W 5d": 8, "the rest": 12}, "states_at_the_fermi_level_per_eV_per_atom_of_its_element": {"W 5d": 0.4, "Mo 4d": 0.5}}, "structure": {"cell": {"a": 9.459, "c": 3.152}, "sites": [["W", "2a", 0, 0, 0], ["Mo", "8h", 0.3333, 0.3333, 0], ["Mo", "8i", 0.3335, 0, 0]], "relaxed_in": "r²SCAN", "starting_structure": "a calculated one from the Open Quantum Materials Database"}, "ground_state": {"method": "r²SCAN", "program": "our DFT code", "energy_above_hull_meV_per_atom": 5, "magnetic_order": "none"}, "notes_on_the_results": {"notes": ["Within 1.5 eV of the Fermi level the density of states, per eV and atom and averaged over about 0.1 eV, is highest (1.21) at +1.45 eV. Within 1.5 eV of the Fermi level it is lowest (0.46) at −0.40 eV."]}, "run_times": {"this_property": ["Our DFT code, r²SCAN single point with density of states (9 atoms, 12×12×12 k-mesh, 22×22×22 k-mesh for the density of states): 50 s on 16 vCPUs (AMD EPYC)."]}}